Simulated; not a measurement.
{"formula": "CdTaO3F", "space_group": "P2_1/m", "property": "electric field gradients and quadrupole couplings", "method": {"name": "r²SCAN", "program": "dft", "known_error": "In our tests on 74 crystals, 83 quadrupole couplings of various elements lay typically 10% from the measured ones, and within 25% four times in five, though small ones can be far off."}, "notes": ["The gradients are for atoms at rest. Vzz is the tensor's principal value of largest size. A coupling is the size of eQVzz/h, for the isotope's tabulated quadrupole moment Q (Stone, IAEA, INDC(NDS)-0833, 2021). A site's number counts its element's sites in the structure's order.", "Spin–orbit coupling is left out, which can move the gradients at and beside Ta. In our tests it moved some heavy elements' by next to nothing, and Bi's in Bi₂Se₃ by over half.", "The remaining notes are on the crystal's structure and ground state.", "In a wide-gap oxide of Ti, V, Nb, Ta, Mo or W, the gap in r²SCAN is typically 0 to 15% below the measured edge of absorption, by our tests."], "caution": "Some of these results are doubtful; see the notes after them.", "structure": {"cell": {"a": 6.642, "b": 3.766, "c": 7.044, "beta": 110.05}, "sites": [["Cd", "2e", 0.1266, 0.25, 0.2092], ["Ta", "2e", 0.3468, 0.25, 0.7946], ["O", "2e", 0.1063, 0.25, 0.8841], ["O", "2e", 0.2121, 0.25, 0.5288], ["O", "2e", 0.5765, 0.25, 0.1323], ["F", "2e", 0.6474, 0.25, 0.7617]], "relaxed_in": "r²SCAN", "starting_structure": "a calculated one from the Open Quantum Materials Database"}, "values": {"sites": {"Cd": {"Vzz_1e21_V_per_m2": -13.3, "asymmetry": 0.7}, "Ta": {"Vzz_1e21_V_per_m2": 9.63, "asymmetry": 0.15, "isotope": "181Ta", "quadrupole_coupling_size_MHz": 738, "highest_NQR_line_MHz": 158}, "O1": {"Vzz_1e21_V_per_m2": -1.84, "asymmetry": 0.94, "Vzz_axis": "at 49° to its shortest bond (to Ta)", "isotope": "17O", "quadrupole_coupling_size_MHz": 1.14, "highest_NQR_line_MHz": 0.304}, "O2": {"Vzz_1e21_V_per_m2": -1.89, "asymmetry": 0.88, "Vzz_axis": "at 75° to its shortest bond (to Ta)", "isotope": "17O", "quadrupole_coupling_size_MHz": 1.17, "highest_NQR_line_MHz": 0.316}, "O3": {"Vzz_1e21_V_per_m2": 3.1, "asymmetry": 0.77, "Vzz_axis": "along b", "isotope": "17O", "quadrupole_coupling_size_MHz": 1.92, "highest_NQR_line_MHz": 0.527}, "F": {"Vzz_1e21_V_per_m2": -5.78, "asymmetry": 0.87}}}, "ground_state": {"method": "r²SCAN", "program": "dft", "energy_above_hull_meV_per_atom": 24, "magnetic_order": "none"}, "notes_on_the_results": {"notes": ["By Löwdin's projections, O1's p orbital along the axis of Vzz holds 1.72 electrons, and the two across it 1.70 each on average; O2's p orbital along the axis of Vzz holds 1.67 electrons, and the two across it 1.63 each on average; O3's p orbital along the axis of Vzz holds 1.60 electrons, and the two across it 1.71 each on average. These counts move charge from anions to cations, so they compare only between sites with like neighbours, and to about 0.03 electron. In our tests an imbalance of under 0.2 electron followed the gradient poorly.", "Where the asymmetry is near 1, Vzz's sign and axis say little.", "The remaining notes are on the crystal's structure and ground state.", "The crystal's relaxation began in space group P-1 with 12 atoms in the primitive cell, and ended within 0.03 Å of the higher symmetry of space group P2_1/m."]}, "run_times": {"this_property": ["r²SCAN single point with electric field gradients (12 atoms, 240 k-points): 10 s on 16 vCPUs (Intel Xeon).", "r²SCAN single point (12 atoms, 240 k-points): 15 s on 16 vCPUs (Intel Xeon).", "Together these used 6.7 vCPU-minutes."]}}